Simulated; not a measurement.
{"formula": "CuNb2O6", "space_group": "P2_1/c", "property": "refractive index and optical absorption", "method": {"name": "r²SCAN by independent particles, moved to HSE06's gap, without excitons, local fields, phonons or spin–orbit coupling", "program": "dft", "known_error": "We have no test on magnets, and in our tests on 54 other crystals with direct gaps over 1.2 eV, it missed the refractive index measured below the gap by 3% on average."}, "notes": ["The onsets share the error of HSE06's gap. In our tests on nine magnetic oxides of copper, HSE06's gap was always wider than the measured one, by 1.4 eV on average.", "The remaining notes are on the crystal's structure and ground state.", "r²SCAN can choose the wrong magnetic order, or give one to a crystal that really has none."], "caution": "Some of these results are doubtful; see the notes after them.", "structure": {"cell": {"a": 4.999, "b": 14.221, "c": 5.786, "beta": 92.35}, "sites": [["Cu", "4e", 0.2497, 0.0023, 0.1537], ["Nb", "4e", 0.2372, 0.6584, 0.2084], ["Nb", "4e", 0.2707, 0.1623, 0.6517], ["O", "4e", 0.0511, 0.5987, 0.9321], ["O", "4e", 0.073, 0.5773, 0.4068], ["O", "4e", 0.0978, 0.246, 0.3452], ["O", "4e", 0.4012, 0.7449, 0.9133], ["O", "4e", 0.4443, 0.0789, 0.8397], ["O", "4e", 0.4363, 0.0967, 0.3562]], "relaxed_in": "r²SCAN", "starting_structure": "a measured one from the Crystallography Open Database"}, "values": {"refractive_index_at_long_wavelengths": 2.18, "electronic_permittivity": 4.75, "refractive_index_at_589_nm": 2.23, "refractive_index_at_589_nm_by_polarisation": {"at 18° from c": 2.14, "along b": 2.25, "at 20° from a": 2.3}, "birefringence_at_long_wavelengths": 0.149, "birefringence_at_589_nm": 0.16, "abbe_number": 31, "onset_of_direct_absorption_at_1_per_μm_eV": 3.75, "onset_above_band_gap_eV": 0.09, "onset_of_direct_absorption_at_10_per_μm_eV": 5.16, "direct_absorption_at_589_nm_per_μm": 0, "efficiency_of_an_ideal_solar_cell_0.5_μm_thick_by_direct_absorption_percent": 0.4}, "ground_state": {"method": "r²SCAN", "program": "dft", "energy_above_hull_meV_per_atom": 2, "magnetic_order": "antiferromagnetic"}, "notes_on_the_results": {"notes": ["Every transition is moved up by 2.41 eV, which makes the least direct gap 3.67 eV, as in HSE06. That is also its band gap, to within 0.02 eV.", "The transition across r²SCAN's least direct gap is forbidden or nearly so: its Kane energy 2|p|²/m is under 0.01 eV. The first transition at that point whose mean Kane energy is 1 eV or more lies 2.97 eV higher.", "The polarisations' onsets lie close together: their spread, from where one reaches 1 per μm to where all do, is 0.02 eV.", "Up to 11 eV, the mean ε₂, smoothed, has peaks of 0.49 at 4.3 eV and 6.9 at 7.9 eV.", "The shift exceeds the gap that it corrects, so the strength of the absorption near the edge is uncertain. Where that absorption is strong, the index is uncertain too, even at long wavelengths. In a magnet one shift for all transitions is crude, and those within an ion's own shell, which colour many such crystals, are missing.", "The remaining notes are on the crystal's structure and ground state.", "Without a U, the gap in r²SCAN of a compound with moments on an open d shell can be several times too narrow."]}, "run_times": {"this_property": ["HSE06 single point with band energies (72 atoms, 6 k-points, bands at 2 k-points, spin-polarised): 86 s on 32 vCPUs (AMD EPYC).", "r²SCAN single point with independent-particle optics, 2 runs (72 atoms, 48 k-points, spin-polarised): 4.5 min (1 k-point for the optics, 168 empty bands) and 97 min (268 empty bands) on 16 vCPUs (AMD EPYC).", "Together these used 28 vCPU-hours."]}}